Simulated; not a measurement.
{"formula": "NiRu2Pt8", "space_group": "C2/m", "property": "Bader charges", "method": {"name": "r²SCAN, with Bader's analysis of the density", "program": "our DFT code", "known_error": "In our tests on over 100 crystals, our DFT code's and VASP's mean charges of an element differed by 0.01 e in the median, and by about 0.3 e at most, in perchlorates, where our DFT code's match a calculation with all the electrons."}, "notes": ["A Bader charge is not an oxidation state: in a salt it's usually smaller, and in an alloy it also counts how the atoms share the space.", "Our own script averages the atoms' charges, and gives any maximum of the density on a bond between two like atoms of a non-metal or metalloid to those atoms.", "Electrons between the atoms, as in an electride, count as an atom's unless the density has a maximum there.", "The values leave out spin–orbit coupling.", "The remaining notes are on the crystal's structure and ground state.", "The magnetic orders were compared without spin–orbit coupling, which is strong on Ru, and can change which is lowest.", "r²SCAN can give a metal moments that are too large, or that the real one lacks, and can choose the wrong order."], "structure": {"cell": {"a": 13.974, "b": 3.879, "c": 6.157, "beta": 105.11}, "sites": [["Ni", "2a", 0, 0, 0], ["Ru", "4i", 0.2731, 0, 0.3717], ["Pt", "4i", 0.093, 0, 0.4521], ["Pt", "4i", 0.181, 0, 0.9174], ["Pt", "4i", 0.3628, 0, 0.8111], ["Pt", "4i", 0.4529, 0, 0.2664]], "relaxed_in": "r²SCAN", "starting_structure": "a calculated one from the Alexandria database"}, "values": {"mean_charges_e": {"Ni": 0.54, "Ru": 0.46, "Pt": -0.18}, "mean_basin_volumes_Å3": {"Ni": 10.1, "Ru": 13.0, "Pt": 15.6}}, "ground_state": {"method": "r²SCAN", "program": "our DFT code", "energy_above_hull_meV_per_atom": 30, "magnetic_order": "ferromagnetic"}, "run_times": {"this_property": ["Our DFT code, r²SCAN single point with Bader charges (11 atoms, 640 k-points, spin-polarised): 3.0 min on 16 vCPUs (Intel Xeon)."]}}